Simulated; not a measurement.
{"material": "amorphous Lu₀.₆Sr₀.₄O₀.₇₉N₀.₃₄ on GaN", "family": "amorphous insulators on GaN and silicon carbide", "design": {"channel": "GaN", "host": "Lu", "guest": "Sr", "share": 0.4, "nitrogen": 0.3}, "what": "one periodic stack of amorphous Lu₀.₆Sr₀.₄O₀.₇₉N₀.₃₄ and GaN(0001), with two interfaces", "formula": "Ga120Lu30Sr20H18N140O44", "method": "Quenched from the melt with the learned potential PET-MAD, and partly relaxed in r²SCAN with the channel's inner planes held. The barriers use this stack's line-up, HSE06 edges for the channel, and dielectric-dependent PBE0 edges for the vibrating glass. The channel is two mirrored halves, whose backs are capped with hydrogen and face each other across a gap.", "check_against_measurements": {"summary": "Barriers for holes were compared with 18 photoemission values from three groups, mostly of simple oxides on GaN. A change of insulator within one group's values was 0.63 eV off, against 1.03 eV for predicting no change, but among the metal oxides alone it was hardly better than predicting no change. Barriers for electrons failed the same check (1.6 eV off, no better than no change), and oxynitrides, the interface's own dipole and the other properties are unchecked.", "properties": {"barrier for holes": {"bar": "missed, with an error in a change of 0.63 eV, where 0.5 was allowed and predicting no change gives 1.03", "least_change_taken_as_resolved": "0.65 eV"}}, "failed": {"barrier for electrons": "an error in a change of 1.63 eV, against a bar of 0.50 and 1.60 for predicting no change"}}, "known_limit": "Against 12 measured cases on GaN and SiC, ten of this method's conduction edges were within about 0.8 eV, as often high as low. MgO's was about 3 eV too low, and that of an oxide of Al and Ti 1.5 eV too high. So a change in the barrier for electrons between insulators was no better than predicting none.", "caveats": ["By our own rule, a cell is partly crystallised if its cations' strongest Bragg peak is over half a perfect crystal's. Glassy ones have 0.15 to 0.4 of it, and some lie between.", "The hybrid's gaps of these glasses can miss those of real films by about 2 eV either way. Silica's is 9.9 eV against a measured 8.9 (Afanas'ev and Stesmans, 2000), and MgO's barriers on GaN are 2.3 eV for holes and 0.1 for electrons, against a measured 1.2 and 2.8 (Supardan and colleagues, 2019)."], "caution": "Some of these results are doubtful; see the notes after them.", "quench_ps": 13.8, "partly_crystallised": false, "strongest_bragg_peak_of_the_cations": 0.22, "barriers_ev": {"electrons": 0.482, "holes": -0.604}, "r2scan_gap_at_one_k_point_ev": 0.04, "largest_force_left_ev_angstrom": 0.21, "structure_from_learned_potential": {"lattice_angstrom": [[9.567, 5.524, 0.0], [-9.567, 5.524, 0.0], [0.0, 0.0, 50.164]], "sites_fractional": [["Ga", 0.0061, 0.4949, 0.5594], ["Ga", 0.1632, 0.8352, 0.5597], ["Ga", 0.0105, 0.0171, 0.5609], ["Ga", 0.1622, 0.3095, 0.5594], ["Ga", 0.3324, 0.6667, 0.5621], ["Ga", 0.336, 0.1634, 0.5434], ["Ga", 0.4899, 0.4842, 0.5586], ["Ga", 0.6667, 0.828, 0.5615], ["Ga", 0.5012, 0.0116, 0.5608], ["Ga", 0.6712, 0.3349, 0.5469], ["Ga", 0.8335, 0.6615, 0.5661], ["Ga", 0.8316, 0.1603, 0.5605], ["N", 0.1666, 0.6673, 0.5474], ["N", 0.333, 0.9946, 0.5448], ["N", 0.1706, 0.1624, 0.5412], ["N", 0.3251, 0.4927, 0.5484], ["N", 0.5013, 0.8376, 0.5493], ["N", 0.5032, 0.3318, 0.5425], ["N", 0.6627, 0.6574, 0.5489], ["N", 0.832, 0.9956, 0.5478], ["N", 0.6704, 0.166, 0.5453], ["N", 0.8406, 0.5026, 0.5471], ["N", 0.9935, 0.8352, 0.5494], ["N", 0.0003, 0.3256, 0.547], ["Ga", 0.1675, 0.6667, 0.5081], ["Ga", 0.3331, 0.9929, 0.5055], ["Ga", 0.1619, 0.1663, 0.5038], ["Ga", 0.3313, 0.4995, 0.5084], ["Ga", 0.5006, 0.8327, 0.509], ["Ga", 0.5017, 0.3374, 0.5034], ["Ga", 0.6677, 0.6666, 0.509], ["Ga", 0.8328, 0.9986, 0.5083], ["Ga", 0.6674, 0.1622, 0.5061], ["Ga", 0.8398, 0.5066, 0.5068], ["Ga", 0.9982, 0.834, 0.5092], ["Ga", 0.9996, 0.3322, 0.5079], ["N", 0.0, 0.5, 0.4948], ["N", 0.1667, 0.8333, 0.4948], ["N", 0.0, 0.0, 0.4948], ["N", 0.1667, 0.3333, 0.4948], ["N", 0.3333, 0.6667, 0.4948], ["N", 0.3333, 0.1667, 0.4948], ["N", 0.5, 0.5, 0.4948], ["N", 0.6667, 0.8333, 0.4948], ["N", 0.5, 0.0, 0.4948], ["N", 0.6667, 0.3333, 0.4948], ["N", 0.8333, 0.6667, 0.4948], ["N", 0.8333, 0.1667, 0.4948], ["Ga", 0.0, 0.5, 0.4558], ["Ga", 0.1667, 0.8333, 0.4558], ["Ga", 0.0, 0.0, 0.4558], ["Ga", 0.1667, 0.3333, 0.4558], ["Ga", 0.3333, 0.6667, 0.4558], ["Ga", 0.3333, 0.1667, 0.4558], ["Ga", 0.5, 0.5, 0.4558], ["Ga", 0.6667, 0.8333, 0.4558], ["Ga", 0.5, 0.0, 0.4558], ["Ga", 0.6667, 0.3333, 0.4558], ["Ga", 0.8333, 0.6667, 0.4558], ["Ga", 0.8333, 0.1667, 0.4558], ["N", 0.1667, 0.6667, 0.443], ["N", 0.3333, 1.0, 0.443], ["N", 0.1667, 0.1667, 0.443], ["N", 0.3333, 0.5, 0.443], ["N", 0.5, 0.8333, 0.443], ["N", 0.5, 0.3333, 0.443], ["N", 0.6667, 0.6667, 0.443], ["N", 0.8333, 1.0, 0.443], ["N", 0.6667, 0.1667, 0.443], ["N", 0.8333, 0.5, 0.443], ["N", 0.0, 0.8333, 0.443], ["N", 1.0, 0.3333, 0.443], ["Ga", 0.1667, 0.6667, 0.404], ["Ga", 0.3333, 1.0, 0.404], ["Ga", 0.1667, 0.1667, 0.404], ["Ga", 0.3333, 0.5, 0.404], ["Ga", 0.5, 0.8333, 0.404], ["Ga", 0.5, 0.3333, 0.404], ["Ga", 0.6667, 0.6667, 0.404], ["Ga", 0.8333, 1.0, 0.404], ["Ga", 0.6667, 0.1667, 0.404], ["Ga", 0.8333, 0.5, 0.404], ["Ga", 0.0, 0.8333, 0.404], ["Ga", 1.0, 0.3333, 0.404], ["N", 0.0, 0.5, 0.3912], ["N", 0.1667, 0.8333, 0.3912], ["N", 0.0, 0.0, 0.3912], ["N", 0.1667, 0.3333, 0.3912], ["N", 0.3333, 0.6667, 0.3912], ["N", 0.3333, 0.1667, 0.3912], ["N", 0.5, 0.5, 0.3912], ["N", 0.6667, 0.8333, 0.3912], ["N", 0.5, 0.0, 0.3912], ["N", 0.6667, 0.3333, 0.3912], ["N", 0.8333, 0.6667, 0.3912], ["N", 0.8333, 0.1667, 0.3912], ["Ga", 0.0, 0.5, 0.3522], ["Ga", 0.1667, 0.8333, 0.3522], ["Ga", 0.0, 0.0, 0.3522], ["Ga", 0.1667, 0.3333, 0.3522], ["Ga", 0.3333, 0.6667, 0.3522], ["Ga", 0.3333, 0.1667, 0.3522], ["Ga", 0.5, 0.5, 0.3522], ["Ga", 0.6667, 0.8333, 0.3522], ["Ga", 0.5, 0.0, 0.3522], ["Ga", 0.6667, 0.3333, 0.3522], ["Ga", 0.8333, 0.6667, 0.3522], ["Ga", 0.8333, 0.1667, 0.3522], ["N", 0.1667, 0.6667, 0.3395], ["N", 0.3333, 1.0, 0.3395], ["N", 0.1667, 0.1667, 0.3395], ["N", 0.3333, 0.5, 0.3395], ["N", 0.5, 0.8333, 0.3395], ["N", 0.5, 0.3333, 0.3395], ["N", 0.6667, 0.6667, 0.3395], ["N", 0.8333, 1.0, 0.3395], ["N", 0.6667, 0.1667, 0.3395], ["N", 0.8333, 0.5, 0.3395], ["N", 0.0, 0.8333, 0.3395], ["N", 1.0, 0.3333, 0.3395], ["H", 0.3333, 1.0, 0.3191], ["H", 0.1667, 0.1667, 0.3191], ["H", 0.3333, 0.5, 0.3191], ["H", 0.5, 0.8333, 0.3191], ["H", 0.6667, 0.6667, 0.3191], ["H", 0.6667, 0.1667, 0.3191], ["H", 0.8333, 0.5, 0.3191], ["H", 0.0, 0.8333, 0.3191], ["H", 1.0, 0.3333, 0.3191], ["Ga", 0.0001, 0.5003, 0.994], ["Ga", 0.1726, 0.844, 0.0011], ["Ga", 0.9821, 0.9831, 0.9999], ["Ga", 0.1751, 0.3252, 0.001], ["Ga", 0.329, 0.671, 0.9992], ["Ga", 0.3206, 0.1779, 0.0018], ["Ga", 0.4998, 0.514, 0.9977], ["Ga", 0.6707, 0.8384, 0.0055], ["Ga", 0.5071, 0.0108, 0.0096], ["Ga", 0.6512, 0.3316, 0.9982], ["Ga", 0.8436, 0.6866, 0.9992], ["Ga", 0.8373, 0.1754, 0.9958], ["N", 0.1632, 0.6703, 0.0113], ["N", 0.3387, 0.0134, 0.0129], ["N", 0.1487, 0.1502, 0.0156], ["N", 0.3332, 0.5069, 0.0123], ["N", 0.5004, 0.8367, 0.0127], ["N", 0.4919, 0.343, 0.0127], ["N", 0.6692, 0.671, 0.013], ["N", 0.8311, 0.0086, 0.0129], ["N", 0.6749, 0.1777, 0.0134], ["N", 0.8296, 0.504, 0.0085], ["N", 0.0067, 0.8352, 0.015], ["N", 0.007, 0.3385, 0.0105], ["Ga", 0.1646, 0.6655, 0.0509], ["Ga", 0.3309, 0.0012, 0.0531], ["Ga", 0.1641, 0.1647, 0.0533], ["Ga", 0.3335, 0.5004, 0.0515], ["Ga", 0.4989, 0.8309, 0.0535], ["Ga", 0.4997, 0.335, 0.0517], ["Ga", 0.6668, 0.6648, 0.0525], ["Ga", 0.8355, 0.0036, 0.0523], ["Ga", 0.6722, 0.1718, 0.0527], ["Ga", 0.8342, 0.5011, 0.05], ["Ga", 0.0005, 0.8336, 0.053], ["Ga", 0.0014, 0.3348, 0.0503], ["N", 0.0, 0.5, 0.0645], ["N", 0.1667, 0.8333, 0.0645], ["N", 0.0, 0.0, 0.0645], ["N", 0.1667, 0.3333, 0.0645], ["N", 0.3333, 0.6667, 0.0645], ["N", 0.3333, 0.1667, 0.0645], ["N", 0.5, 0.5, 0.0645], ["N", 0.6667, 0.8333, 0.0645], ["N", 0.5, 0.0, 0.0645], ["N", 0.6667, 0.3333, 0.0645], ["N", 0.8333, 0.6667, 0.0645], ["N", 0.8333, 0.1667, 0.0645], ["Ga", 0.0, 0.5, 0.1035], ["Ga", 0.1667, 0.8333, 0.1035], ["Ga", 0.0, 0.0, 0.1035], ["Ga", 0.1667, 0.3333, 0.1035], ["Ga", 0.3333, 0.6667, 0.1035], ["Ga", 0.3333, 0.1667, 0.1035], ["Ga", 0.5, 0.5, 0.1035], ["Ga", 0.6667, 0.8333, 0.1035], ["Ga", 0.5, 0.0, 0.1035], ["Ga", 0.6667, 0.3333, 0.1035], ["Ga", 0.8333, 0.6667, 0.1035], ["Ga", 0.8333, 0.1667, 0.1035], ["N", 0.1667, 0.6667, 0.1163], ["N", 0.3333, 1.0, 0.1163], ["N", 0.1667, 0.1667, 0.1163], ["N", 0.3333, 0.5, 0.1163], ["N", 0.5, 0.8333, 0.1163], ["N", 0.5, 0.3333, 0.1163], ["N", 0.6667, 0.6667, 0.1163], ["N", 0.8333, 1.0, 0.1163], ["N", 0.6667, 0.1667, 0.1163], ["N", 0.8333, 0.5, 0.1163], ["N", 0.0, 0.8333, 0.1163], ["N", 1.0, 0.3333, 0.1163], ["Ga", 0.1667, 0.6667, 0.1553], ["Ga", 0.3333, 1.0, 0.1553], ["Ga", 0.1667, 0.1667, 0.1553], ["Ga", 0.3333, 0.5, 0.1553], ["Ga", 0.5, 0.8333, 0.1553], ["Ga", 0.5, 0.3333, 0.1553], ["Ga", 0.6667, 0.6667, 0.1553], ["Ga", 0.8333, 1.0, 0.1553], ["Ga", 0.6667, 0.1667, 0.1553], ["Ga", 0.8333, 0.5, 0.1553], ["Ga", 0.0, 0.8333, 0.1553], ["Ga", 1.0, 0.3333, 0.1553], ["N", 0.0, 0.5, 0.1681], ["N", 0.1667, 0.8333, 0.1681], ["N", 0.0, 0.0, 0.1681], ["N", 0.1667, 0.3333, 0.1681], ["N", 0.3333, 0.6667, 0.1681], ["N", 0.3333, 0.1667, 0.1681], ["N", 0.5, 0.5, 0.1681], ["N", 0.6667, 0.8333, 0.1681], ["N", 0.5, 0.0, 0.1681], ["N", 0.6667, 0.3333, 0.1681], ["N", 0.8333, 0.6667, 0.1681], ["N", 0.8333, 0.1667, 0.1681], ["Ga", 0.0, 0.5, 0.2071], ["Ga", 0.1667, 0.8333, 0.2071], ["Ga", 0.0, 0.0, 0.2071], ["Ga", 0.1667, 0.3333, 0.2071], ["Ga", 0.3333, 0.6667, 0.2071], ["Ga", 0.3333, 0.1667, 0.2071], ["Ga", 0.5, 0.5, 0.2071], ["Ga", 0.6667, 0.8333, 0.2071], ["Ga", 0.5, 0.0, 0.2071], ["Ga", 0.6667, 0.3333, 0.2071], ["Ga", 0.8333, 0.6667, 0.2071], ["Ga", 0.8333, 0.1667, 0.2071], ["N", 0.1667, 0.6667, 0.2199], ["N", 0.3333, 1.0, 0.2199], ["N", 0.1667, 0.1667, 0.2199], ["N", 0.3333, 0.5, 0.2199], ["N", 0.5, 0.8333, 0.2199], ["N", 0.5, 0.3333, 0.2199], ["N", 0.6667, 0.6667, 0.2199], ["N", 0.8333, 1.0, 0.2199], ["N", 0.6667, 0.1667, 0.2199], ["N", 0.8333, 0.5, 0.2199], ["N", 0.0, 0.8333, 0.2199], ["N", 1.0, 0.3333, 0.2199], ["H", 0.3333, 1.0, 0.2402], ["H", 0.1667, 0.1667, 0.2402], ["H", 0.3333, 0.5, 0.2402], ["H", 0.5, 0.8333, 0.2402], ["H", 0.6667, 0.6667, 0.2402], ["H", 0.6667, 0.1667, 0.2402], ["H", 0.8333, 0.5, 0.2402], ["H", 0.0, 0.8333, 0.2402], ["H", 1.0, 0.3333, 0.2402], ["Sr", 0.2769, 0.9493, 0.889], ["Lu", 0.7771, 0.3393, 0.9413], ["Sr", 0.2912, 0.5521, 0.8003], ["O", 0.7004, 0.8856, 0.6648], ["Lu", 0.7172, 0.6804, 0.9426], ["O", 0.4781, 0.0331, 0.8574], ["Sr", 0.8882, 0.9997, 0.7003], ["Lu", 0.8576, 0.5108, 0.8351], ["O", 0.8191, 0.1674, 0.5978], ["O", 0.9121, 0.4697, 0.8758], ["O", 0.0146, 0.4786, 0.5966], ["O", 0.8056, 0.6096, 0.6912], ["Lu", 0.5658, 0.805, 0.7607], ["O", 0.3404, 0.7191, 0.963], ["Sr", 0.2249, 0.1793, 0.7854], ["N", 0.3838, 0.3866, 0.6973], ["O", 0.7269, 0.8236, 0.7338], ["Lu", 0.0404, 0.8926, 0.8413], ["Sr", 0.8767, 0.8153, 0.7715], ["O", 0.3905, 0.7014, 0.7063], ["O", 0.6163, 0.7644, 0.917], ["O", 0.3062, 0.8226, 0.6499], ["Lu", 0.2117, 0.2542, 0.6683], ["Lu", 0.4055, 0.6315, 0.9334], ["O", 0.3485, 0.0551, 0.8096], ["N", 0.8069, 0.4114, 0.7428], ["Sr", 0.2091, 0.2361, 0.8916], ["Lu", 0.6114, 0.5981, 0.6118], ["O", 0.1806, 0.8658, 0.5957], ["O", 0.5552, 0.9932, 0.744], ["O", 0.5106, 0.0835, 0.5947], ["Lu", 0.0745, 0.3096, 0.9462], ["Sr", 0.5178, 0.8951, 0.6197], ["O", 0.6498, 0.3391, 0.8451], ["O", 0.6193, 0.5359, 0.65], ["N", 0.0255, 0.2497, 0.6525], ["Lu", 0.3366, 0.857, 0.8268], ["Sr", 0.1704, 0.5745, 0.8759], ["O", 0.1458, 0.0749, 0.6929], ["O", 0.0077, 0.841, 0.649], ["O", 0.0316, 0.5632, 0.653], ["Lu", 0.0882, 0.9762, 0.9413], ["N", 0.5146, 0.5486, 0.9596], ["O", 0.007, 0.9877, 0.8077], ["O", 0.8454, 0.6971, 0.8554], ["N", 0.9742, 0.425, 0.8097], ["O", 0.1511, 0.2811, 0.7441], ["Lu", 0.4752, 0.051, 0.7784], ["Lu", 0.0246, 0.2943, 0.6111], ["O", 0.7355, 0.5189, 0.9233], ["Lu", 0.9464, 0.5974, 0.7159], ["N", 0.4779, 0.1488, 0.6964], ["Lu", 0.642, 0.2075, 0.7271], ["Lu", 0.9245, 0.5357, 0.7758], ["Sr", 0.7301, 0.3271, 0.607], ["N", 0.5808, 0.2685, 0.9632], ["Sr", 0.6133, 0.6583, 0.6915], ["Sr", 0.5747, 0.4454, 0.7674], ["Lu", 0.8585, 0.6143, 0.65], ["O", 0.6828, 0.8268, 0.7956], ["Lu", 0.9154, 0.335, 0.6747], ["Lu", 0.9686, 0.3163, 0.7392], ["N", 0.0083, 0.4961, 0.9551], ["Lu", 0.2007, 0.9412, 0.6684], ["N", 0.8157, 0.1843, 0.7085], ["Lu", 0.1531, 0.708, 0.9414], ["Lu", 0.4261, 0.2116, 0.8377], ["O", 0.0299, 0.1244, 0.9214], ["Lu", 0.1507, 0.6872, 0.616], ["Sr", 0.5589, 0.9501, 0.692], ["O", 0.4661, 0.4135, 0.5929], ["O", 0.1317, 0.7655, 0.8424], ["Sr", 0.4611, 0.0321, 0.9453], ["N", 0.8853, 0.8501, 0.9676], ["N", 0.7873, 0.5789, 0.7983], ["O", 0.0214, 0.7175, 0.7517], ["O", 0.3704, 0.6943, 0.8441], ["N", 0.0859, 0.1605, 0.5902], ["N", 0.0826, 0.4811, 0.7096], ["Lu", 0.2139, 0.6527, 0.6798], ["O", 0.7593, 0.0596, 0.8612], ["O", 0.3268, 0.6843, 0.5988], ["Sr", 0.7866, 0.0236, 0.9227], ["O", 0.4313, 0.5755, 0.7593], ["O", 0.74, 0.3493, 0.654], ["N", 0.3734, 0.8178, 0.7859], ["O", 0.3194, 0.1364, 0.9215], ["Sr", 0.309, 0.1275, 0.6031], ["Lu", 0.4313, 0.3246, 0.9478], ["N", 0.0066, 0.3822, 0.7883], ["N", 0.8436, 0.1882, 0.9584], ["Sr", 0.5402, 0.8495, 0.8766], ["O", 0.4065, 0.3686, 0.8144], ["O", 0.3349, 0.1835, 0.6482], ["N", 0.4351, 0.1911, 0.7556], ["O", 0.6651, 0.8109, 0.5989], ["O", 0.1506, 0.7808, 0.698], ["O", 0.2155, 0.0833, 0.8577], ["Sr", 0.878, 0.9484, 0.6282], ["Lu", 0.8831, 0.6288, 0.8937], ["O", 0.2004, 0.8905, 0.9644], ["Sr", 0.6326, 0.624, 0.8268], ["Lu", 0.3335, 0.1886, 0.7185], ["Lu", 0.2961, 0.4803, 0.7251], ["N", 0.0517, 0.8014, 0.9138], ["O", 0.2338, 0.4478, 0.9136], ["Sr", 0.8305, 0.056, 0.8166], ["Sr", 0.2671, 0.8031, 0.7402], ["Lu", 0.5391, 0.3219, 0.668], ["N", 0.2295, 0.2628, 0.9675], ["Lu", 0.6933, 0.2027, 0.8708], ["N", 0.8083, 0.6132, 0.6032], ["O", 0.3227, 0.762, 0.9089], ["O", 0.6629, 0.1633, 0.9117]]}, "structure_after_r2scan": {"lattice_angstrom": [[9.567, 5.524, 0.0], [-9.567, 5.524, 0.0], [0.0, 0.0, 50.164]], "sites_fractional": [["Ga", 0.0069, 0.4952, 0.5599], ["Ga", 0.163, 0.8348, 0.5598], ["Ga", 0.0111, 0.0179, 0.5612], ["Ga", 0.1626, 0.3104, 0.5598], ["Ga", 0.3331, 0.6677, 0.5626], ["Ga", 0.3361, 0.1641, 0.5447], ["Ga", 0.4906, 0.4862, 0.5592], ["Ga", 0.6678, 0.8287, 0.5618], ["Ga", 0.502, 0.0107, 0.5614], ["Ga", 0.6701, 0.3346, 0.5498], ["Ga", 0.8341, 0.6607, 0.5665], ["Ga", 0.8322, 0.1616, 0.5608], ["N", 0.1675, 0.6678, 0.5475], ["N", 0.3337, 0.9954, 0.5451], ["N", 0.1708, 0.1629, 0.5414], ["N", 0.3257, 0.4939, 0.5486], ["N", 0.502, 0.8376, 0.5493], ["N", 0.503, 0.3328, 0.5429], ["N", 0.6633, 0.6581, 0.5488], ["N", 0.8329, 0.9968, 0.5479], ["N", 0.6703, 0.166, 0.5456], ["N", 0.8411, 0.5021, 0.5471], ["N", 0.9942, 0.8358, 0.5493], ["N", 0.0008, 0.3261, 0.5469], ["Ga", 0.1674, 0.6666, 0.5084], ["Ga", 0.3332, 0.9933, 0.506], ["Ga", 0.1626, 0.1663, 0.5041], ["Ga", 0.3314, 0.4996, 0.5087], ["Ga", 0.5007, 0.833, 0.5093], ["Ga", 0.5024, 0.3374, 0.5041], ["Ga", 0.6677, 0.6666, 0.5093], ["Ga", 0.8328, 0.9989, 0.5086], ["Ga", 0.6675, 0.1634, 0.5066], ["Ga", 0.8388, 0.5054, 0.5074], ["Ga", 0.9978, 0.8338, 0.5095], ["Ga", 0.9996, 0.3322, 0.5081], ["N", 0.0, 0.5, 0.4948], ["N", 0.1667, 0.8333, 0.4948], ["N", 0.0, 0.0, 0.4948], ["N", 0.1667, 0.3333, 0.4948], ["N", 0.3333, 0.6667, 0.4948], ["N", 0.3333, 0.1667, 0.4948], ["N", 0.5, 0.5, 0.4948], ["N", 0.6667, 0.8333, 0.4948], ["N", 0.5, 0.0, 0.4948], ["N", 0.6667, 0.3333, 0.4948], ["N", 0.8333, 0.6667, 0.4948], ["N", 0.8333, 0.1667, 0.4948], ["Ga", 0.0, 0.5, 0.4558], ["Ga", 0.1667, 0.8333, 0.4558], ["Ga", 0.0, 0.0, 0.4558], ["Ga", 0.1667, 0.3333, 0.4558], ["Ga", 0.3333, 0.6667, 0.4558], ["Ga", 0.3333, 0.1667, 0.4558], ["Ga", 0.5, 0.5, 0.4558], ["Ga", 0.6667, 0.8333, 0.4558], ["Ga", 0.5, 0.0, 0.4558], ["Ga", 0.6667, 0.3333, 0.4558], ["Ga", 0.8333, 0.6667, 0.4558], ["Ga", 0.8333, 0.1667, 0.4558], ["N", 0.1667, 0.6667, 0.443], ["N", 0.3333, 1.0, 0.443], ["N", 0.1667, 0.1667, 0.443], ["N", 0.3333, 0.5, 0.443], ["N", 0.5, 0.8333, 0.443], ["N", 0.5, 0.3333, 0.443], ["N", 0.6667, 0.6667, 0.443], ["N", 0.8333, 1.0, 0.443], ["N", 0.6667, 0.1667, 0.443], ["N", 0.8333, 0.5, 0.443], ["N", 0.0, 0.8333, 0.443], ["N", 1.0, 0.3333, 0.443], ["Ga", 0.1667, 0.6667, 0.404], ["Ga", 0.3333, 1.0, 0.404], ["Ga", 0.1667, 0.1667, 0.404], ["Ga", 0.3333, 0.5, 0.404], ["Ga", 0.5, 0.8333, 0.404], ["Ga", 0.5, 0.3333, 0.404], ["Ga", 0.6667, 0.6667, 0.404], ["Ga", 0.8333, 1.0, 0.404], ["Ga", 0.6667, 0.1667, 0.404], ["Ga", 0.8333, 0.5, 0.404], ["Ga", 0.0, 0.8333, 0.404], ["Ga", 1.0, 0.3333, 0.404], ["N", 0.0, 0.5, 0.3912], ["N", 0.1667, 0.8333, 0.3912], ["N", 0.0, 0.0, 0.3912], ["N", 0.1667, 0.3333, 0.3912], ["N", 0.3333, 0.6667, 0.3912], ["N", 0.3333, 0.1667, 0.3912], ["N", 0.5, 0.5, 0.3912], ["N", 0.6667, 0.8333, 0.3912], ["N", 0.5, 0.0, 0.3912], ["N", 0.6667, 0.3333, 0.3912], ["N", 0.8333, 0.6667, 0.3912], ["N", 0.8333, 0.1667, 0.3912], ["Ga", 0.0, 0.5, 0.3522], ["Ga", 0.1667, 0.8333, 0.3522], ["Ga", 0.0, 0.0, 0.3522], ["Ga", 0.1667, 0.3333, 0.3522], ["Ga", 0.3333, 0.6667, 0.3522], ["Ga", 0.3333, 0.1667, 0.3522], ["Ga", 0.5, 0.5, 0.3522], ["Ga", 0.6667, 0.8333, 0.3522], ["Ga", 0.5, 0.0, 0.3522], ["Ga", 0.6667, 0.3333, 0.3522], ["Ga", 0.8333, 0.6667, 0.3522], ["Ga", 0.8333, 0.1667, 0.3522], ["N", 0.1667, 0.6667, 0.3395], ["N", 0.3333, 1.0, 0.3395], ["N", 0.1667, 0.1667, 0.3395], ["N", 0.3333, 0.5, 0.3395], ["N", 0.5, 0.8333, 0.3395], ["N", 0.5, 0.3333, 0.3395], ["N", 0.6667, 0.6667, 0.3395], ["N", 0.8333, 1.0, 0.3395], ["N", 0.6667, 0.1667, 0.3395], ["N", 0.8333, 0.5, 0.3395], ["N", 0.0, 0.8333, 0.3395], ["N", 1.0, 0.3333, 0.3395], ["H", 0.3333, 1.0, 0.3191], ["H", 0.1667, 0.1667, 0.3191], ["H", 0.3333, 0.5, 0.3191], ["H", 0.5, 0.8333, 0.3191], ["H", 0.6667, 0.6667, 0.3191], ["H", 0.6667, 0.1667, 0.3191], ["H", 0.8333, 0.5, 0.3191], ["H", 0.0, 0.8333, 0.3191], ["H", 1.0, 0.3333, 0.3191], ["Ga", 0.9954, 0.4965, 0.9943], ["Ga", 0.1689, 0.8385, 0.0013], ["Ga", 0.9839, 0.986, 0.001], ["Ga", 0.1728, 0.326, 0.9999], ["Ga", 0.3296, 0.6703, 0.9992], ["Ga", 0.329, 0.1711, 0.0036], ["Ga", 0.4977, 0.5123, 0.998], ["Ga", 0.6868, 0.8374, 0.999], ["Ga", 0.5096, 0.0049, 0.0087], ["Ga", 0.6486, 0.3289, 0.9979], ["Ga", 0.8366, 0.6823, 0.9996], ["Ga", 0.8329, 0.1727, 0.9954], ["N", 0.1619, 0.6674, 0.0118], ["N", 0.3391, 0.0053, 0.0133], ["N", 0.1557, 0.1523, 0.0148], ["N", 0.3309, 0.5051, 0.0125], ["N", 0.5076, 0.8338, 0.0113], ["N", 0.4922, 0.3416, 0.0134], ["N", 0.6657, 0.6675, 0.0137], ["N", 0.8324, 0.0095, 0.0132], ["N", 0.6718, 0.1759, 0.0135], ["N", 0.8271, 0.5015, 0.0091], ["N", 0.0043, 0.8339, 0.0149], ["N", 0.0039, 0.3357, 0.0107], ["Ga", 0.1644, 0.6647, 0.0508], ["Ga", 0.3319, 0.0002, 0.053], ["Ga", 0.1639, 0.1649, 0.0528], ["Ga", 0.3332, 0.5002, 0.0512], ["Ga", 0.5011, 0.83, 0.0519], ["Ga", 0.5005, 0.3361, 0.0519], ["Ga", 0.6662, 0.6659, 0.052], ["Ga", 0.8332, 0.0023, 0.0517], ["Ga", 0.6716, 0.1714, 0.0523], ["Ga", 0.8335, 0.5009, 0.0497], ["Ga", 1.0, 0.8332, 0.0528], ["Ga", 0.0006, 0.3341, 0.0499], ["N", 0.0, 0.5, 0.0645], ["N", 0.1667, 0.8333, 0.0645], ["N", 0.0, 0.0, 0.0645], ["N", 0.1667, 0.3333, 0.0645], ["N", 0.3333, 0.6667, 0.0645], ["N", 0.3333, 0.1667, 0.0645], ["N", 0.5, 0.5, 0.0645], ["N", 0.6667, 0.8333, 0.0645], ["N", 0.5, 0.0, 0.0645], ["N", 0.6667, 0.3333, 0.0645], ["N", 0.8333, 0.6667, 0.0645], ["N", 0.8333, 0.1667, 0.0645], ["Ga", 0.0, 0.5, 0.1035], ["Ga", 0.1667, 0.8333, 0.1035], ["Ga", 0.0, 0.0, 0.1035], ["Ga", 0.1667, 0.3333, 0.1035], ["Ga", 0.3333, 0.6667, 0.1035], ["Ga", 0.3333, 0.1667, 0.1035], ["Ga", 0.5, 0.5, 0.1035], ["Ga", 0.6667, 0.8333, 0.1035], ["Ga", 0.5, 0.0, 0.1035], ["Ga", 0.6667, 0.3333, 0.1035], ["Ga", 0.8333, 0.6667, 0.1035], ["Ga", 0.8333, 0.1667, 0.1035], ["N", 0.1667, 0.6667, 0.1163], ["N", 0.3333, 1.0, 0.1163], ["N", 0.1667, 0.1667, 0.1163], ["N", 0.3333, 0.5, 0.1163], ["N", 0.5, 0.8333, 0.1163], ["N", 0.5, 0.3333, 0.1163], ["N", 0.6667, 0.6667, 0.1163], ["N", 0.8333, 1.0, 0.1163], ["N", 0.6667, 0.1667, 0.1163], ["N", 0.8333, 0.5, 0.1163], ["N", 0.0, 0.8333, 0.1163], ["N", 1.0, 0.3333, 0.1163], ["Ga", 0.1667, 0.6667, 0.1553], ["Ga", 0.3333, 1.0, 0.1553], ["Ga", 0.1667, 0.1667, 0.1553], ["Ga", 0.3333, 0.5, 0.1553], ["Ga", 0.5, 0.8333, 0.1553], ["Ga", 0.5, 0.3333, 0.1553], ["Ga", 0.6667, 0.6667, 0.1553], ["Ga", 0.8333, 1.0, 0.1553], ["Ga", 0.6667, 0.1667, 0.1553], ["Ga", 0.8333, 0.5, 0.1553], ["Ga", 0.0, 0.8333, 0.1553], ["Ga", 1.0, 0.3333, 0.1553], ["N", 0.0, 0.5, 0.1681], ["N", 0.1667, 0.8333, 0.1681], ["N", 0.0, 0.0, 0.1681], ["N", 0.1667, 0.3333, 0.1681], ["N", 0.3333, 0.6667, 0.1681], ["N", 0.3333, 0.1667, 0.1681], ["N", 0.5, 0.5, 0.1681], ["N", 0.6667, 0.8333, 0.1681], ["N", 0.5, 0.0, 0.1681], ["N", 0.6667, 0.3333, 0.1681], ["N", 0.8333, 0.6667, 0.1681], ["N", 0.8333, 0.1667, 0.1681], ["Ga", 0.0, 0.5, 0.2071], ["Ga", 0.1667, 0.8333, 0.2071], ["Ga", 0.0, 0.0, 0.2071], ["Ga", 0.1667, 0.3333, 0.2071], ["Ga", 0.3333, 0.6667, 0.2071], ["Ga", 0.3333, 0.1667, 0.2071], ["Ga", 0.5, 0.5, 0.2071], ["Ga", 0.6667, 0.8333, 0.2071], ["Ga", 0.5, 0.0, 0.2071], ["Ga", 0.6667, 0.3333, 0.2071], ["Ga", 0.8333, 0.6667, 0.2071], ["Ga", 0.8333, 0.1667, 0.2071], ["N", 0.1667, 0.6667, 0.2199], ["N", 0.3333, 1.0, 0.2199], ["N", 0.1667, 0.1667, 0.2199], ["N", 0.3333, 0.5, 0.2199], ["N", 0.5, 0.8333, 0.2199], ["N", 0.5, 0.3333, 0.2199], ["N", 0.6667, 0.6667, 0.2199], ["N", 0.8333, 1.0, 0.2199], ["N", 0.6667, 0.1667, 0.2199], ["N", 0.8333, 0.5, 0.2199], ["N", 0.0, 0.8333, 0.2199], ["N", 1.0, 0.3333, 0.2199], ["H", 0.3333, 1.0, 0.2402], ["H", 0.1667, 0.1667, 0.2402], ["H", 0.3333, 0.5, 0.2402], ["H", 0.5, 0.8333, 0.2402], ["H", 0.6667, 0.6667, 0.2402], ["H", 0.6667, 0.1667, 0.2402], ["H", 0.8333, 0.5, 0.2402], ["H", 0.0, 0.8333, 0.2402], ["H", 1.0, 0.3333, 0.2402], ["Sr", 0.2576, 0.9333, 0.8881], ["Lu", 0.7576, 0.3357, 0.9397], ["Sr", 0.2801, 0.5311, 0.8], ["O", 0.6979, 0.8861, 0.6643], ["Lu", 0.7007, 0.6694, 0.9414], ["O", 0.4557, 0.9713, 0.8607], ["Sr", 0.8897, 0.0019, 0.7008], ["Lu", 0.8121, 0.4326, 0.8328], ["O", 0.8224, 0.1701, 0.598], ["O", 0.9025, 0.4889, 0.872], ["O", 0.0181, 0.4802, 0.5967], ["O", 0.8151, 0.6192, 0.6925], ["Lu", 0.5614, 0.8062, 0.7621], ["O", 0.3264, 0.7103, 0.9633], ["Sr", 0.2026, 0.1787, 0.7816], ["N", 0.3914, 0.3878, 0.6968], ["O", 0.725, 0.8283, 0.7335], ["Lu", 0.0377, 0.8996, 0.8394], ["Sr", 0.8719, 0.808, 0.7708], ["O", 0.3919, 0.7015, 0.7065], ["O", 0.5969, 0.7517, 0.9175], ["O", 0.3041, 0.8251, 0.65], ["Lu", 0.212, 0.254, 0.6691], ["Lu", 0.3836, 0.6194, 0.9328], ["O", 0.3381, 0.0422, 0.8126], ["N", 0.8061, 0.4097, 0.7439], ["Sr", 0.1893, 0.2299, 0.8923], ["Lu", 0.6157, 0.6014, 0.6127], ["O", 0.1788, 0.865, 0.5956], ["O", 0.5638, 0.0023, 0.7467], ["O", 0.5112, 0.0802, 0.5953], ["Lu", 0.0517, 0.3032, 0.945], ["Sr", 0.5219, 0.8956, 0.6218], ["O", 0.6052, 0.2883, 0.8459], ["O", 0.6262, 0.5399, 0.6508], ["N", 0.0201, 0.2384, 0.6529], ["Lu", 0.3248, 0.8404, 0.8277], ["Sr", 0.149, 0.5659, 0.8744], ["O", 0.1458, 0.0752, 0.6935], ["O", 0.0101, 0.842, 0.6493], ["O", 0.034, 0.5629, 0.6529], ["Lu", 0.0736, 0.9679, 0.9406], ["N", 0.5044, 0.5407, 0.9601], ["O", 0.0046, 0.9882, 0.8047], ["O", 0.8417, 0.7622, 0.8586], ["N", 0.9345, 0.3695, 0.809], ["O", 0.1552, 0.278, 0.7409], ["Lu", 0.4748, 0.0542, 0.7813], ["Lu", 0.0278, 0.2947, 0.6119], ["O", 0.7325, 0.5198, 0.9209], ["Lu", 0.9464, 0.5928, 0.718], ["N", 0.4808, 0.1497, 0.6972], ["Lu", 0.6469, 0.2076, 0.7278], ["Lu", 0.9242, 0.5189, 0.7779], ["Sr", 0.7377, 0.3321, 0.609], ["N", 0.5669, 0.266, 0.9635], ["Sr", 0.6171, 0.6603, 0.6925], ["Sr", 0.5628, 0.4348, 0.7708], ["Lu", 0.8613, 0.6146, 0.6517], ["O", 0.6871, 0.8304, 0.7954], ["Lu", 0.9183, 0.334, 0.6756], ["Lu", 0.9723, 0.313, 0.7399], ["N", 0.9921, 0.4874, 0.956], ["Lu", 0.2012, 0.9413, 0.6694], ["N", 0.8163, 0.183, 0.7087], ["Lu", 0.1352, 0.6974, 0.941], ["Lu", 0.3939, 0.2154, 0.8358], ["O", 0.0092, 0.1107, 0.9221], ["Lu", 0.1545, 0.6907, 0.6171], ["Sr", 0.5632, 0.9498, 0.6941], ["O", 0.4675, 0.4184, 0.5936], ["O", 0.1344, 0.7796, 0.8481], ["Sr", 0.4451, 0.0242, 0.945], ["N", 0.8504, 0.8377, 0.9708], ["N", 0.7827, 0.5614, 0.8022], ["O", 0.0202, 0.7094, 0.7541], ["O", 0.3462, 0.6648, 0.8428], ["N", 0.0891, 0.1629, 0.5903], ["N", 0.0823, 0.4803, 0.7093], ["Lu", 0.2139, 0.6552, 0.681], ["O", 0.7476, 0.0425, 0.8626], ["O", 0.3295, 0.6874, 0.5992], ["Sr", 0.7668, 0.0146, 0.9208], ["O", 0.4327, 0.5727, 0.759], ["O", 0.7439, 0.3545, 0.6556], ["N", 0.3765, 0.8187, 0.786], ["O", 0.2917, 0.118, 0.924], ["Sr", 0.3089, 0.1234, 0.6043], ["Lu", 0.4088, 0.316, 0.9479], ["N", 0.0009, 0.3546, 0.7862], ["N", 0.8194, 0.1776, 0.9582], ["Sr", 0.5333, 0.8082, 0.8733], ["O", 0.385, 0.3642, 0.8106], ["O", 0.3342, 0.1817, 0.649], ["N", 0.4171, 0.1802, 0.7577], ["O", 0.6683, 0.8139, 0.599], ["O", 0.1518, 0.7839, 0.6993], ["O", 0.2015, 0.0872, 0.8584], ["Sr", 0.8806, 0.9534, 0.6295], ["Lu", 0.8728, 0.6439, 0.8897], ["O", 0.1826, 0.8799, 0.965], ["Sr", 0.6539, 0.6498, 0.8271], ["Lu", 0.3343, 0.1891, 0.719], ["Lu", 0.3011, 0.4833, 0.7243], ["N", 0.0368, 0.7946, 0.9151], ["O", 0.2058, 0.4387, 0.9134], ["Sr", 0.8427, 0.0807, 0.8158], ["Sr", 0.265, 0.8122, 0.7424], ["Lu", 0.5368, 0.3209, 0.669], ["N", 0.2096, 0.2762, 0.9658], ["Lu", 0.6429, 0.1501, 0.8704], ["N", 0.809, 0.6112, 0.6032], ["O", 0.3013, 0.7441, 0.9097], ["O", 0.6411, 0.1543, 0.9121]]}, "definitions": "The barrier for holes is the channel's valence edge less the insulator's, and that for electrons is the insulator's conduction edge less the channel's. By our own rule, the glass's valence edge passes over one filled level for every 20 anions, which in oxides usually puts it 0.2 to 0.7 eV under the highest, and with nitrogen can put it further. Its conduction edge passes over up to as many empty levels that are spread over fewer than ten atoms.", "notes_on_the_results": {"caveats": ["Half or more of this design's stacks partly crystallised, so its mean barriers aren't those of a wholly amorphous insulator."]}, "run_times": ["r²SCAN and HSE06 on the channel's crystal (4 atoms): 11 s on 16 vCPUs (Intel Xeon).", "melt, quench and vibrations of the glass with PET-MAD, 6 runs (100 atoms): 1,639 to 1,878 s each on 4 vCPUs (AMD EPYC).", "r²SCAN relaxation of the glass in the DFT code, 6 runs (100 atoms): 464 to 709 s each on 16 vCPUs (AMD EPYC, Intel Xeon).", "levels of the glass in the DFT code, once with HSE06 and twice with dielectric-dependent PBE0, 6 runs (100 atoms): 553 to 1,160 s each on 16 vCPUs (AMD EPYC, Intel Xeon).", "melt and quench of the insulator on the channel with PET-MAD, 10 runs (282 atoms): 758 to 1,729 s each on 16 vCPUs (AMD EPYC, Intel Xeon).", "r²SCAN relaxation of the stack in the DFT code, 10 runs (372 atoms): 607 to 1,514 s each on 16 vCPUs (AMD EPYC, Intel Xeon)."]}